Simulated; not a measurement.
{"formula": "Fe2NiPt8", "space_group": "C2/m", "property": "magnetic ground state among collinear orders", "method": {"name": "r²SCAN", "program": "dft", "known_error": "On metals of V to Ni other than oxides and halides in our tests, it told rightly whether a magnet has a net moment or is an antiferromagnet in 82 of 96, made strong magnets' net moments 14% too large on average, and gave moments to 13 of 22 that have no magnetic order. Its competing phases and elements may have used any of our builds. Put on one zero, their energies agreed within 0.13 meV per atom in nine of ten, but about one magnetic run in fifty ended in another state."}, "notes": ["The moments are spins alone, and a site's is that within a sphere whose radius is about 0.4 of its atom's shortest bond.", "A label such as Pt1 counts that element's sites, in the structure's order.", "The values with spin–orbit coupling rest on a further run, with no atom moved and the spins started along c. All the others leave it out.", "Moments that are too large can reverse the polarisation's sign, as they do in iron.", "r²SCAN puts the magnetic metals Cr, Fe and Co too low in energy beside many of their compounds, so one that has been made can seem unstable, most of all where that element is among its competing phases.", "In our tests r²SCAN made most magnetic metals' net moments too large, a few by over half. A weak moment can be several times too large, and even a large one may not be real."], "caution": "Some of these results are doubtful; see the notes after them.", "structure": {"cell": {"a": 13.829, "b": 3.907, "c": 6.147, "beta": 106.01}, "sites": [["Fe", "4i", 0.2747, 0, 0.3517], ["Ni", "2a", 0, 0, 0], ["Pt", "4i", 0.0976, 0, 0.4563], ["Pt", "4i", 0.1791, 0, 0.9166], ["Pt", "4i", 0.3568, 0, 0.7999], ["Pt", "4i", 0.4545, 0, 0.2677]], "relaxed_in": "r²SCAN", "starting_structure": "a calculated one from the Alexandria database"}, "values": {"magnetic_order": "ferromagnetic", "kind_of_order_is_decided_in_this_method": true, "net_moment_μB_per_formula_unit": 10.28, "magnetisation_T": 0.75, "site_moments_μB": {"Fe": 3.45, "Ni": 1.02, "Pt1": 0.37, "Pt2": 0.33, "Pt3": 0.36, "Pt4": 0.31}, "spin_polarisation_at_fermi_level_percent": -32, "with_spin_orbit": {"sizes_of_spin_moments_μB": {"Fe": 3.42, "Ni": 0.98, "Pt": 0.31}, "net_spin_moment_μB_per_formula_unit": 9.95}, "without_it_on_the_same_k_points": {"sizes_of_spin_moments_μB": {"Fe": 3.44, "Ni": 1.01, "Pt": 0.34}, "net_spin_moment_μB_per_formula_unit": 10.2}, "list_of_orders": [{"order": "parallel spins", "energy_meV_per_magnetic_atom": 0}, {"order": "spins opposed in none of the Fe–Fe pairs at 2.88 Å, none at 4.62 Å and half at 5.99 Å", "energy_meV_per_magnetic_atom": 25}, {"order": "spins opposed in none of the Fe–Fe pairs at 2.88 Å, none at 4.62 Å and all at 5.99 Å", "energy_meV_per_magnetic_atom": 47}, {"order": "spins opposed in none of the Fe–Fe pairs at 2.88 Å, all at 4.62 Å and all at 5.99 Å", "energy_meV_per_magnetic_atom": 57}, {"order": "spins opposed in all of the Fe–Fe pairs at 2.88 Å, none at 4.62 Å and all at 5.99 Å", "energy_meV_per_magnetic_atom": 67}]}, "ground_state": {"method": "r²SCAN", "program": "dft", "energy_above_hull_meV_per_atom": 54}, "notes_on_the_results": {"notes": ["By their coarse meshes of k-points, the list's energies can be several meV off.", "The polarisation is averaged over about 0.1 eV, and is negative since it favours the minority spin.", "This is the lowest state found from 15 collinear starts. The list's distances and energies, per Fe or Ni atom, are from rougher runs with fewer k-points, on the structure relaxed from parallel spins. With the two compared states relaxed and with the full k-points, the best other state of short period (spins opposed in none of the pairs at 2.88 Å, none at 4.62 Å and all at 5.99 Å) lies 48 meV per Fe or Ni atom higher. An order that turns over less often, as with two layers up and two down, or unevenly, as with one spin in four, lies closer to parallel spins, at +25 meV per Fe or Ni atom with the full k-points, but isn't counted as the best other state. The list leaves out further states, from +59 up."]}}